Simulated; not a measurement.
{"formula": "HfO2", "space_group": "P4_2/nmc", "property": "pair of antisites", "of": {"defect": "Hf and O on each other's sites", "charge": 0}, "method": {"name": "r²SCAN supercell, relaxed in a fixed cell", "program": "dft", "known_error": "It wasn't checked against measurement; in seven tests a larger cell changed it by up to 0.34 eV, and may change it by more where the two atoms aren't neighbours or leave their sites."}, "notes": ["DFT relaxed at least one pair, and any others may have been relaxed only by a learned potential (PET-OMat).", "Only the neutral defect was calculated, though in a crystal with a gap a charged one may cost less.", "The values leave out spin–orbit coupling.", "The remaining notes are on the crystal's structure and ground state.", "The gap in r²SCAN is typically 20 to 30% too narrow, by our tests."], "caution": "Some of these results are doubtful; see the notes after them.", "values": {"energy_to_exchange_two_nearby_atoms_eV": null}, "structure": {"origin_choice": 2, "cell": {"a": 3.577, "c": 5.202}, "sites": [["Hf", "2a", 0.75, 0.25, 0.75], ["O", "4d", 0.25, 0.25, 0.0539]], "relaxed_in": "r²SCAN", "starting_structure": "a calculated one from the Materials Project"}, "ground_state": {"method": "r²SCAN", "program": "dft", "energy_above_hull_meV_per_atom": 48, "magnetic_order": "none"}, "notes_on_the_results": {"notes": ["Its energy isn't settled. No pair that was calculated stays exchanged: on relaxing, an atom goes back to its own site.", "The remaining notes are on the crystal's structure and ground state.", "The crystal lies 48 meV per atom above another structure of this formula, a measured one (COD 1528988) in space group P2_1/c."]}, "run_times": {"this_property": ["The learned potential PET-OMat, relaxations of a supercell with an antisite pair, 2 runs (96 atoms, 1 defect position): 35 to 48 s each on 16 vCPUs.", "r²SCAN relaxation in a fixed cell, 2 runs (96 atoms, 2×2×2 k-mesh): 12 min (21 steps) and 23 min (20 steps) on 16 vCPUs (AMD EPYC).", "r²SCAN single point, 4 runs (96 atoms, 2×2×2 k-mesh, spin-polarised): 2.5 to 3.4 min each on 16 vCPUs (AMD EPYC), summing to 11 min.", "r²SCAN single point, 2 runs (6 atoms): 2 s (432 k-points) and 2 s (128 k-points) on 4 vCPUs (AMD EPYC).", "Together these used 13 vCPU-hours.", "Its runs, timed or not, include those on the perfect crystal."]}}